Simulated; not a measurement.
{"material": "Pm-3m HoMg(110) on P4₂/nmc Nb₄O₅(100)", "family": "joints between two conductors", "design": {"substrate": "Nb4O5", "film": "HoMg", "fit": 1}, "method": "One abrupt interface between two stoichiometric slabs in vacuum, at 0 K, with the film strained to the substrate. Indices are on the axes of each space group's standard setting. Each crystal was relaxed beforehand in r²SCAN+rVV10 in VASP. The learned potential PET-MAD ranked its faces and endings, and with D3 chose the arrangement, and but for magnetic metals and some other magnets set the film's thinning and inner displacements and each slab's far face, which DFT holds as they are. r²SCAN+rVV10 in our DFT code (PAW, 480 eV, dipole correction) relaxed up to 6 Å on each side of the interface, and the same atoms of each slab alone, for up to three pairs of endings. The values are those of the pair with the highest work of separation less the cost of its two cuts, which is the potential's less what the bare slabs gain in DFT.", "check_against_measurements": {"summary": "The works were compared with published values for 30 pairs. The 6 pairs of solid elements, whose values rest on estimated surface energies, were 0.27 J/m² off (root mean square), but the 24 of a metal on a carbide, nitride or boride, mostly measured as liquid drops and then raised by 28% (the median by which the solid metals' calculated surface energies exceed their liquids' measured surface tensions), were 1.3 J/m² too high on average, and their differences hardly beat predicting none (1.15 against 1.26 J/m²). The work functions of 41 faces, nearly all of elements, were 0.31 eV off, and 0.11 eV too low on average. Works between other compounds, and the distance, are unchecked. About a fifth of the library was added after this comparison: most of its magnets, ordered alloys and semimetals, every crystal of over 24 atoms, and those with Pr, Nd or a noble gas.", "properties": {"work of separation": {"bar": "missed, with an error in a change of 1.18 J/m², against a bar of 0.45 and 1.44 for predicting no change", "least_change_taken_as_resolved": "1.45 J/m²"}, "contact potential": {"bar": "missed, with an error in a change of 0.41 eV, against a bar of 0.30 and 0.82 for predicting no change", "least_change_taken_as_resolved": "0.45 eV"}}}, "known_limit": "Where our DFT code holds a lanthanide's 4f shell in the core, it uses pslibrary's PAW files with an added f projector. That projector was set by agreement with VASP, so a repeat in VASP isn't wholly independent.", "warnings": ["The 4f electrons of Ho are held in the core, as for a trivalent atom, by pslibrary's PAW files with an added f projector that was set by agreement with VASP.", "Nothing tests how far the two crystals would react in time, or whether this interface could be grown. Other faces, endings or oxygen contents can give very different values."], "caution": "Some of these results are doubtful; see the notes after them.", "substrate": {"formula": "Nb4O5", "space_group": "P4_2/nmc", "lattice_lengths_A": [6.645, 6.645, 4.8], "face": "(100)", "cells_in_the_ending": 1, "outer_planes_before_relaxing": "NbO₂, Nb₂O at 1.4 Å, NbO₂ at 2.8 Å", "on_the_relaxed_bare_face": "each element's outermost atom lies at a depth of 0.0 Å for O and 0.2 Å for Nb", "bare_work_function_eV": 4.1}, "film": {"formula": "HoMg", "space_group": "Pm-3m", "lattice_lengths_A": [3.764, 3.764, 3.764], "face": "(110)", "cells_in_the_ending": 1, "outer_planes_before_relaxing": "HoMg, HoMg at 2.7 Å", "on_the_relaxed_bare_face": "each element's outermost atom lies at a depth of 0.0 Å for Mg and 0.2 Å for Ho", "note": "The lattice lengths are the unstrained crystal's, and the bare levels the strained film's.", "bare_work_function_eV": 3.64}, "fit": "3 cells of HoMg(110) on 2 of Nb₄O₅(100), with [1-11] along [010], in 63.8 Å² and 102 atoms; the film is strained by +4.1% and +1.9% in the plane and −1.4% along its normal", "values": {"work_of_separation_J_per_m2": 3.29, "shortest_distance_across_A": 1.98, "contact_potential_eV": -0.46}, "standard_errors": {"work_of_separation_J_per_m2": 0.17, "contact_potential_eV": 0.08, "shortest_distance_across_A": 0.04}, "definitions": {"work_of_separation_J_per_m2": "The energy to part the interface into two relaxed slabs, with the film still strained.", "shortest_distance_across_A": "The shortest distance between an atom of the substrate and one of the film.", "contact_potential_eV": "The film's work function less the substrate's, on the bare faces that join.", "standard_errors": "Rough allowances for tied endings, a field in a slab, charge in r²SCAN's bands or a semimetal's gap on the k-mesh. They aren't statistical, and leave out the method's own error."}, "search": ["the learned potential PET-MAD, with D3's dispersion, relaxed 30 placings of 3 pairs of endings, and has a work of separation of 2.93 J/m² for this one", "Nb₄O₅ ends, before relaxing and in one cell of its face, in NbO₂, Nb₂O at 1.4 Å, NbO₂ at 2.8 Å", "HoMg ends, before relaxing and in one cell of its face, in HoMg, HoMg at 2.7 Å", "the potential has no spin, and was given Y in place of Ho"], "other_endings": ["in the same DFT with Nb₄O₅ ending in Nb₂O, NbO₂ at 1.4 Å, NbO₂ at 1.9 Å, which ranks 0.26 J/m² behind: contact potential −0.62 eV and work of separation 2.94 J/m², with a bare work function of 4.26 eV for Nb₄O₅ and Mg–O nearest across (its joined cell's furthest atom, of O, moved 2.50 Å; less sure, for a rearranged joined cell, a rearranged bare slab and the start of a reaction or of mixing)", "in the same DFT with Nb₄O₅ ending in NbO₂, NbO₂ at 0.6 Å, Nb₂O at 2.0 Å, which ranks 0.77 J/m² behind: contact potential +0.30 eV and work of separation 2.45 J/m², with a bare work function of 3.34 eV for Nb₄O₅ and Mg–O nearest across (its joined cell's furthest atom, of Ho, moved 0.79 Å)", "another pair of endings ties with the first, in this ranking or in the potential's alone, so its values could have come first"], "bonding": "shortest distance across 1.98 Å (Mg–O, the film's atom first); contacts within 1.17 times their covalent radii and 0.7 Å of both atoms' shortest: Mg–O 6.3 per nm² at 1.98–2.19 Å, Ho–O 17.2 per nm² at 2.14–2.68 Å, Ho–Nb 3.1 per nm² at 2.83–2.93 Å", "structure": {"cell_A": [[0.0, 6.645, 0.0], [-9.6, 0.0, 0.0], [0.0, 0.0, 38.4]], "symbols": "O O Nb Nb Nb O Nb O O O O Nb Nb Nb O Nb O O O O Nb Nb Nb O Nb O O O O Nb Nb Nb O Nb O O O O Nb Nb Nb O Nb O O O O Nb Nb Nb O Nb O O O O Nb Nb Nb O Nb O O O O Nb Nb Nb O Nb O O Ho Mg Ho Mg Ho Mg Ho Mg Ho Mg Ho Mg Ho Mg Ho Mg Ho Mg Ho Mg Ho Mg Ho Mg Ho Mg Ho Mg Ho Mg", "substrate_atoms": 72, "positions_from_the_learned_potential_A": [[-2.62, 1.61, 6.63], [-2.61, 5.02, 6.64], [-1.67, 0.0, 6.93], [-3.76, 5.19, 8.23], [-3.76, 1.44, 8.22], [-4.59, 3.32, 8.22], [-1.4, 0.0, 9.58], [-2.41, 1.9, 9.64], [-2.4, 4.75, 9.64], [-4.81, 1.42, 10.17], [-4.82, 5.23, 10.17], [-0.94, 3.32, 10.18], [-3.38, 4.69, 11.55], [-3.38, 1.96, 11.56], [-2.41, 6.64, 11.55], [-0.98, 3.32, 12.91], [-4.8, 1.42, 12.96], [-4.8, 5.23, 12.96], [-2.4, 1.9, 13.45], [-2.4, 4.74, 13.45], [-1.42, 0.0, 13.51], [-3.83, 5.29, 14.87], [-3.83, 1.35, 14.87], [-4.76, 3.32, 14.85], [-1.42, 0.02, 16.14], [-2.43, 1.84, 16.37], [-2.43, 4.83, 16.37], [-4.8, 1.4, 16.76], [-4.82, 5.21, 16.75], [-1.01, 3.33, 16.84], [-3.44, 4.73, 18.25], [-3.43, 2.04, 18.29], [-3.07, 0.05, 18.88], [-0.9, 3.41, 19.4], [-4.63, 1.84, 20.12], [-4.99, 5.03, 20.01], [-7.42, 1.61, 6.63], [-7.41, 5.02, 6.64], [-6.47, 0.0, 6.93], [-8.56, 5.19, 8.23], [-8.56, 1.44, 8.22], [-9.39, 3.32, 8.22], [-6.2, 0.0, 9.58], [-7.21, 1.9, 9.64], [-7.2, 4.75, 9.64], [-0.01, 1.42, 10.17], [-0.02, 5.23, 10.17], [-5.74, 3.32, 10.18], [-8.18, 4.69, 11.55], [-8.18, 1.96, 11.56], [-7.21, 6.64, 11.55], [-5.78, 3.32, 12.91], [0.0, 1.42, 12.96], [0.0, 5.23, 12.96], [-7.2, 1.9, 13.45], [-7.2, 4.74, 13.45], [-6.22, 0.0, 13.51], [-8.62, 5.28, 14.84], [-8.62, 1.36, 14.86], [-0.0, 3.32, 14.86], [-6.21, 6.63, 16.2], [-7.19, 1.86, 16.27], [-7.19, 4.71, 16.22], [-0.0, 1.43, 16.75], [-0.02, 5.23, 16.7], [-5.77, 3.29, 16.79], [-8.15, 4.63, 18.08], [-8.06, 1.93, 18.19], [-7.27, 6.57, 18.39], [-5.9, 3.26, 19.46], [-9.39, 1.68, 19.75], [-9.31, 5.2, 19.78], [-0.44, 1.51, 31.6], [-0.44, 4.83, 31.77], [-8.43, 3.72, 29.14], [-2.03, 2.62, 29.05], [-0.43, 1.51, 26.44], [-0.43, 4.83, 26.44], [-8.27, 3.7, 24.08], [-1.79, 2.68, 23.82], [-1.23, 0.14, 19.97], [-0.33, 4.65, 21.86], [-3.64, 3.72, 31.6], [-3.64, 0.4, 31.77], [-2.03, 5.94, 29.14], [-5.23, 4.83, 29.05], [-3.63, 3.72, 26.44], [-3.63, 0.4, 26.44], [-2.26, 6.11, 23.77], [-5.3, 4.89, 23.66], [-3.41, 3.48, 21.19], [-4.12, 0.05, 20.78], [-6.84, 5.94, 31.6], [-6.84, 2.62, 31.77], [-5.23, 1.51, 29.14], [-8.43, 0.4, 29.05], [-6.83, 5.94, 26.44], [-6.83, 2.62, 26.44], [-5.4, 1.51, 23.65], [-8.61, 0.35, 23.61], [-7.14, 5.91, 20.53], [-8.09, 2.37, 21.21]], "relaxed_positions_A": [[-2.62, 1.61, 6.63], [-2.61, 5.02, 6.64], [-1.67, 0.0, 6.93], [-3.76, 5.19, 8.23], [-3.76, 1.44, 8.22], [-4.59, 3.32, 8.22], [-1.4, 0.0, 9.58], [-2.41, 1.9, 9.64], [-2.4, 4.75, 9.64], [-4.81, 1.42, 10.17], [-4.82, 5.23, 10.17], [-0.94, 3.32, 10.18], [-3.38, 4.69, 11.55], [-3.38, 1.96, 11.56], [-2.41, 6.64, 11.55], [-0.98, 3.32, 12.91], [-4.8, 1.42, 12.96], [-4.8, 5.23, 12.96], [-2.4, 1.9, 13.45], [-2.4, 4.74, 13.45], [-1.42, 0.0, 13.51], [-3.82, 5.28, 14.86], [-3.82, 1.36, 14.86], [-4.79, 3.32, 14.86], [-1.45, -0.0, 16.1], [-2.37, 1.9, 16.26], [-2.37, 4.74, 16.25], [-4.77, 1.4, 16.74], [-4.77, 5.24, 16.75], [-0.99, 3.32, 16.88], [-3.36, 4.68, 18.2], [-3.36, 1.97, 18.21], [-2.62, -0.0, 18.17], [-1.04, 3.3, 19.47], [-4.57, 1.43, 19.87], [-4.51, 5.17, 19.93], [-7.42, 1.61, 6.63], [-7.41, 5.02, 6.64], [-6.47, 0.0, 6.93], [-8.56, 5.19, 8.23], [-8.56, 1.44, 8.22], [-9.39, 3.32, 8.22], [-6.2, 0.0, 9.58], [-7.21, 1.9, 9.64], [-7.2, 4.75, 9.64], [-0.01, 1.42, 10.17], [-0.02, 5.23, 10.17], [-5.74, 3.32, 10.18], [-8.18, 4.69, 11.55], [-8.18, 1.96, 11.56], [-7.21, 6.64, 11.55], [-5.78, 3.32, 12.91], [0.0, 1.42, 12.96], [0.0, 5.23, 12.96], [-7.2, 1.9, 13.45], [-7.2, 4.74, 13.45], [-6.22, 0.0, 13.51], [-8.61, 5.29, 14.9], [-8.62, 1.35, 14.89], [0.01, 3.32, 14.93], [-6.19, 6.64, 16.15], [-7.15, 1.87, 16.28], [-7.16, 4.79, 16.31], [-0.02, 1.35, 16.89], [-0.02, 5.3, 16.89], [-5.73, 3.32, 16.85], [-8.02, 4.58, 18.22], [-8.0, 2.06, 18.18], [-7.66, 6.64, 18.6], [-5.67, 3.29, 19.47], [-9.29, 1.81, 19.84], [-9.33, 4.88, 19.85], [-0.29, 1.98, 31.55], [-0.29, 5.3, 31.72], [-8.29, 4.19, 29.09], [-1.88, 3.09, 29.0], [-0.28, 1.98, 26.39], [-0.28, 5.3, 26.39], [-8.14, 4.25, 23.99], [-1.67, 3.18, 23.81], [-0.58, 0.04, 18.92], [-0.45, 5.16, 21.67], [-3.49, 4.19, 31.55], [-3.49, 0.87, 31.72], [-1.89, 6.41, 29.09], [-5.08, 5.3, 29.0], [-3.48, 4.19, 26.39], [-3.48, 0.87, 26.39], [-2.01, 6.55, 23.88], [-5.05, 5.34, 23.63], [-3.42, 3.47, 21.17], [-3.25, 0.11, 20.75], [-6.69, 6.41, 31.55], [-6.69, 3.09, 31.72], [-5.09, 1.98, 29.09], [-8.28, 0.87, 29.0], [-6.68, 6.41, 26.39], [-6.68, 3.09, 26.39], [-5.24, 1.95, 23.72], [-8.4, 0.85, 23.62], [-6.26, 6.57, 20.22], [-7.98, 2.74, 21.1]], "largest_force_eV_per_A": 0.026}, "notes_on_the_results": {"warnings": ["The joined cell has rearranged, moving an atom of Ho in HoMg by 3.0 Å, and another search could end elsewhere.", "The crystals have begun to react or mix, and the values include that. These atoms have lost at least half of their shortest bonds to their own crystal, and are bonded to the other: 1 Ho of HoMg (from Mg to O)."]}, "run_times": ["structure search with the learned potential PET-MAD and D3 (102 atoms): 229 s on 16 vCPUs (Intel Xeon).", "r²SCAN+rVV10 relaxation of a slab in our DFT code, 8 runs (30 to 102 atoms): 46 to 1,684 s each on 16 vCPUs (Intel Xeon).", "r²SCAN+rVV10 single point of a slab in our DFT code, 7 runs (30 to 102 atoms): 57 to 452 s each on 16 vCPUs (Intel Xeon)."]}